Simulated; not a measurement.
{"formula": "Ga2GeO4", "space_group": "Ama2", "property": "band gap under pressure", "method": {"name": "r²SCAN, from cells of slightly less and more volume with the shape and atoms relaxed, at 0 K", "program": "dft", "known_error": "In our tests of r²SCAN on nine mostly stiff crystals without moments, the gap's dE/d ln V was on average 1.0 eV from the measured one and its dE/dP 7 meV per GPa, though a soft crystal's error per GPa can be many times that."}, "notes": ["The remaining notes are on the crystal's structure and ground state.", "The gap in r²SCAN is typically 20 to 30% too narrow, by our tests."], "caution": "Some of these results are doubtful; see the notes after them.", "structure": {"cell": {"a": 8.284, "b": 9.78, "c": 5.077}, "sites": [["Ga", "8c", 0.0505, 0.1667, 0], ["Ge", "4b", 0.25, 0.0807, 0.4879], ["O", "4a", 0, 0, 0.1148], ["O", "4b", 0.25, 0.1902, 0.1768], ["O", "8c", 0.0786, 0.1971, 0.6438]], "relaxed_in": "r²SCAN", "starting_structure": "a guess, made by putting other elements into another crystal's structure, and relaxing or resizing it with learned potentials"}, "values": {"gap_slope_with_pressure_meV_per_GPa": 25.7, "gap_slope_with_log_volume_eV": -1.25, "least_direct_gap_slope_with_log_volume_eV": null, "hydrostatic_bulk_modulus_GPa": 48.4}, "ground_state": {"method": "r²SCAN", "program": "dft", "energy_above_hull_meV_per_atom": 124, "band_gap_eV": 3.86, "magnetic_order": "none"}, "notes_on_the_results": {"notes": ["With 2% less and more volume (steps of 0.02 in ln V), and the shape and atoms relaxed, the pressure changes by +0.99 and −0.95 GPa, which is a bulk modulus of 48.4 GPa. Each 1% of volume changes a by 0.24%, b by 0.60% and c by 0.16%.", "The r²SCAN gap changes by +25 meV when squeezed and by −25 meV when stretched, so dE/d ln V is −1.25 eV and dE/dP is 25.7 meV per GPa.", "The least direct gap changes by +5 meV when squeezed and by −24 meV when stretched. Those make no single slope. The squeezed side alone gives a dE/d ln V of −0.25 eV and the stretched side −1.22, and neither counts as a result."]}, "run_times": {"this_property": ["r²SCAN relaxation in a fixed cell, 6 runs (14 atoms, 192 k-points): from 10 s (1 step) to 23 s (5 steps) on 16 vCPUs (AMD EPYC), summing to 1.8 min.", "r²SCAN single point with band energies, 3 runs (14 atoms, 48 k-points, bands at 44 k-points): 16 to 22 s each on 4 vCPUs (AMD EPYC), summing to 54 s.", "Together these used 32 vCPU-minutes."]}}